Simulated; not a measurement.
{"reaction": "Al(NMe2)2(OiPr) → Al(NMe2)2 + OiPr", "what": "Loss of OiPr from bis(dimethylamido)(isopropoxo)aluminium as a radical, in the gas", "ligands": {"NMe2": "dimethylamido", "OiPr": "isopropoxo"}, "about": "Each species is calculated as one uncharged molecule in vacuum, in its lowest form found, whatever its form in a real solid, liquid or vapour. Molecules are chosen to fill series, and some have never been made.", "series": ["Loss of OiPr from M(NMe2)2(OiPr) as a radical, in the gas", "Loss of X from Al(NMe2)2X as a radical, in the gas", "Loss of OiPr from Al(OiPr)Z2 as a radical, in the gas", "Loss of OiPr from Al(OiPr)ₙ(NMe2)₃₋ₙ as a radical, in the gas"], "method": {"program": "The DFT code, in Gaussian basis sets, with all electrons and scalar relativity (X2C).", "structures": "Shapes, conformers and spins were searched with the learned potential OrbMol-v2. The lowest few of each spin were then relaxed in PBE0-D3(BJ), which also gave the harmonic vibrations. That used x2c-TZVPPall on C and H, and the energies' basis on other atoms.", "energies": "Single points on those structures, each with a search for lower electronic states, in x2c-TZVPPall (quadruple zeta from K on) with added diffuse functions, and with no counterpoise correction. Open shells are unrestricted, and so is a singlet where that lowers it. Each species has the spin that is lowest in ωB97M-V, which is the main method. ωB97M(2) is a double hybrid.", "CCSD(T)": "On restricted Hartree–Fock orbitals, in x2c-TZVPPall, plus MP2's change on going to x2c-QZVPPall with added diffuse functions. Hf to Hg instead have cc-pwCVTZ-PP and cc-pwCVQZ-PP, with core potentials. The valence is correlated, with any shells just under it, and the rest is frozen. It isn't extrapolated to a complete basis.", "thermal_terms": "An ideal gas at 1 bar, of rigid rotors with PBE0-D3(BJ)'s unscaled harmonic vibrations. The entropy of modes under about 100 cm⁻¹ is damped by Grimme's formula. Only one conformer counts, so entropies and free energies of floppy molecules are rough. All the methods share these terms, and the spin–orbit shift.", "charges_and_bond_orders": "Intrinsic charges and spin populations come from the DFT code's own form of intrinsic atomic orbitals, and bond orders are Wiberg–Mayer indices in similar orbitals.", "spin_orbit_coupling": "Only degenerate radicals' first-order lowering is counted, from their PBE0 orbitals, or for a free atom from the DFT code's built-in PBE atom."}, "check_against_measurements": "This reaction counts as unchecked, as the check had too few cases like it. On 36 measured main-group bond enthalpies (nearly all to H, halogens or alkyls, and none of them to Ga or In), ωB97M-V is off by a mean of 10 kJ/mol (3.1%), and passes the marks that were set beforehand.", "check_of_the_search": "Of 139 random reactions that were searched again, with 2.5 times the effort and other random starts, 0 of 263 species and 2 of 32 saddles came out over 4 kJ/mol lower. The largest fall in a barrier was 41 kJ/mol (13%). The reaction enthalpies moved by a mean of 0.1 kJ/mol (0.04%). That leaves out 1 whose repeat hadn't ended.", "products_less_reactants": {"enthalpy_at_298_K_kJ_per_mol": {"ωB97M-V": 495.8, "PBE0-D3(BJ)": 459.4, "r²SCAN-D4": 455.6, "ωB97M(2)": 487.6, "CCSD(T)": 492.6}, "agreement": "The 5 values agree on its sign. They span 40 kJ/mol, or 8% of ωB97M-V's.", "its_parts_kJ_per_mol": {"ωB97M-V electronic energy": 507.9, "spin–orbit shift": 0.0, "PBE0-D3(BJ) zero-point energy": -12.7, "heating to 298 K": 0.6}, "PBE0-D3(BJ)_entropy_at_298_K_J_per_mol_K": 188, "ωB97M-V_Gibbs_energy_at_1_bar_kJ_per_mol": {"298 K": 440, "500 K": 399, "700 K": 359}, "D3(BJ)_dispersion's_part_of_PBE0's_value_kJ_per_mol": 13.6}, "the_broken_bond_in_PBE0-D3(BJ)": {"ligand": "OiPr", "distances_Å": {"Al–O": 1.69}, "bond_order": 0.79, "relaxed_force_constant_N_per_m": 382, "ligand's_intrinsic_charge_e": -0.48, "ligand's_Bader_charge_e": -0.85, "electronic_energy_to_part_the_unrelaxed_fragments_kJ_per_mol": 477, "their_relaxation_afterwards_kJ_per_mol": {"the rest": -1, "the ligand": -5}}, "ceilings_on_the_rate": {"method": "A rough ceiling, as no path was searched: the equilibrium constant, times the rate at which the two products would rejoin if every collision of hard spheres 5 Å across did so, and at most kT/h. A barrier to rejoining, a change of spin or the need to line up makes the real rate lower, perhaps by powers of ten. It's the forward rate alone, in the high-pressure limit, so a small molecule at a reactor's pressure can be far slower, and a surface far faster. The rates aren't checked against measurements, and an error of 10 kJ/mol changes one 8-fold at 300 °C. The methods share their entropies, whose error can be tenfold too, and isn't in the spread.", "200 °C": {"log10_of_the_rate_per_s": {"ωB97M-V": -34.9, "PBE0-D3(BJ)": -30.9, "r²SCAN-D4": -30.5, "ωB97M(2)": -34.0, "CCSD(T)": -34.5}, "spread_across_methods_in_powers_of_ten": 4.4, "in_ωB97M-V": {"set_by": "the products' parting", "ΔH_kJ_per_mol": 494, "log10_of_the_prefactor_of_exp(−ΔH/RT)_per_s": 19.7}}, "300 °C": {"log10_of_the_rate_per_s": {"ωB97M-V": -25.3, "PBE0-D3(BJ)": -22.0, "r²SCAN-D4": -21.6, "ωB97M(2)": -24.5, "CCSD(T)": -25.0}, "spread_across_methods_in_powers_of_ten": 3.7, "in_ωB97M-V": {"set_by": "the products' parting", "ΔH_kJ_per_mol": 493, "log10_of_the_prefactor_of_exp(−ΔH/RT)_per_s": 19.7}}, "400 °C": {"log10_of_the_rate_per_s": {"ωB97M-V": -18.5, "PBE0-D3(BJ)": -15.7, "r²SCAN-D4": -15.4, "ωB97M(2)": -17.9, "CCSD(T)": -18.3}, "spread_across_methods_in_powers_of_ten": 3.1, "in_ωB97M-V": {"set_by": "the products' parting", "ΔH_kJ_per_mol": 492, "log10_of_the_prefactor_of_exp(−ΔH/RT)_per_s": 19.7}}}, "species": [{"species": "Al(NMe2)2(OiPr)", "name": "bis(dimethylamido)(isopropoxo)aluminium", "formula": "C7H19AlN2O", "spin": "singlet", "starts_relaxed": {"by the learned potential": 32, "by DFT, until clearly higher": 2}, "in_PBE0-D3(BJ)": {"bonds_to_the_centre": [{"ligand": "NMe2", "count": 2, "distances_Å": {"Al–N": 1.775}, "bond_order": 0.84, "relaxed_force_constant_N_per_m": 378, "ligand's_intrinsic_charge_e": -0.4}, {"ligand": "OiPr", "count": 1, "distances_Å": {"Al–O": 1.69}, "bond_order": 0.79, "relaxed_force_constant_N_per_m": 382, "ligand's_intrinsic_charge_e": -0.48}], "angles_degrees": {"N–Al–N": [123], "N–Al–O": [116, 121]}, "centre's_charge_e": {"intrinsic": 1.27, "Bader": 2.46}, "dipole_moment_D": 0.89, "highest_filled_level_eV": -5.93, "orbital_gap_eV": 5.61, "zero_point_energy_kJ_per_mol": 691.5, "entropy_at_298_K_J_per_mol_K": 525, "strongest_harmonic_infrared_bands_[cm⁻¹,km/mol]": [[1031, 258], [1064, 109], [1221, 413], [2971, 440], [3001, 211]], "atoms_Å": "Al 0.000 0.000 0.000; C 1.775 -2.245 0.144; N 0.833 -1.448 -0.599; C 0.604 -1.973 -1.922; H 2.771 -2.251 -0.322; H 1.886 -1.875 1.164; H 1.446 -3.292 0.211; H -0.119 -1.363 -2.467; H 0.213 -3.001 -1.891; H 1.528 -1.998 -2.517; C 1.968 0.952 1.845; N 0.619 0.974 1.342; C -0.203 1.943 2.025; H 2.011 0.637 2.898; H 2.431 1.947 1.788; H 2.594 0.269 1.268; H 0.219 2.955 1.944; H -1.206 1.968 1.598; H -0.294 1.716 3.097; C -2.959 -1.316 -0.830; C -2.503 0.000 -1.434; C -3.629 1.015 -1.478; O -1.434 0.546 -0.710; H -3.308 -1.157 0.193; H -2.139 -2.038 -0.807; H -3.777 -1.752 -1.407; H -2.174 -0.190 -2.466; H -3.995 1.212 -0.468; H -3.274 1.955 -1.902; H -4.461 0.651 -2.085"}}, {"species": "Al(NMe2)2", "name": "bis(dimethylamido)aluminium", "formula": "C4H12AlN2", "spin": "doublet", "⟨S²⟩_in_ωB97M-V": 0.751, "starts_relaxed": {"by the learned potential": 32, "by DFT, until clearly higher": 1}, "in_PBE0-D3(BJ)": {"bonds_to_the_centre": [{"ligand": "NMe2", "count": 2, "distances_Å": {"Al–N": 1.789}, "bond_order": 0.92, "relaxed_force_constant_N_per_m": 346, "ligand's_intrinsic_charge_e": -0.38}], "angles_degrees": {"N–Al–N": [119]}, "centre's_charge_e": {"intrinsic": 0.76, "Bader": 1.62}, "centre's_intrinsic_spin_population": 0.88, "dipole_moment_D": 0.51, "highest_filled_level_eV": -5.34, "orbital_gap_eV": 3.35, "zero_point_energy_kJ_per_mol": 430.8, "entropy_at_298_K_J_per_mol_K": 413, "strongest_harmonic_infrared_bands_[cm⁻¹,km/mol]": [[1014, 258], [1224, 94], [1308, 84], [2974, 440], [3006, 191]], "atoms_Å": "Al 0.000 0.000 0.000; C 2.377 0.452 -1.540; N 0.941 0.337 -1.484; C 0.338 0.416 -2.792; H 2.821 0.311 -0.553; H 2.694 1.436 -1.914; H 2.813 -0.304 -2.208; H 0.728 -0.359 -3.467; H 0.528 1.388 -3.268; H -0.745 0.286 -2.729; C 1.670 1.468 1.812; N 0.688 0.434 1.593; C 0.233 -0.155 2.828; H 1.286 2.247 2.487; H 1.945 1.953 0.874; H 2.588 1.070 2.267; H 1.053 -0.650 3.368; H -0.194 0.598 3.506; H -0.538 -0.907 2.640"}}, {"species": "OiPr", "name": "isopropoxyl radical", "formula": "C3H7O", "smiles": "CC(C)[O]", "spin": "doublet", "⟨S²⟩_in_ωB97M-V": 0.754}], "run_times": ["search over shapes, conformers and spins, with the learned potential OrbMol-v2, 3 runs (11 to 30 atoms): 14 to 299 s each on 4 vCPUs (AMD EPYC).", "PBE0-D3(BJ) relaxations and vibrations, in the DFT code (30 atoms): 168 s on 16 vCPUs (AMD EPYC).", "single points in four functionals, with PBE0's charges and bond orders, in the DFT code (30 atoms): 108 s on 16 vCPUs (AMD EPYC).", "PBE0-D3(BJ) relaxations and vibrations, in the DFT code (19 atoms): 102 s on 8 vCPUs (AMD EPYC).", "single points in four functionals, with PBE0's charges and bond orders, in the DFT code (19 atoms): 70 s on 8 vCPUs (AMD EPYC).", "PBE0-D3(BJ) relaxations and vibrations, in the DFT code (11 atoms): 35 s on 4 vCPUs (AMD EPYC).", "single points in four functionals, with PBE0's charges and bond orders, in the DFT code (11 atoms): 49 s on 4 vCPUs (AMD EPYC).", "CCSD(T) in a triple-zeta basis, and MP2 in a quadruple-zeta one, in the DFT code (30 atoms): 42 s on one H200.", "CCSD(T) in a triple-zeta basis, and MP2 in a quadruple-zeta one, in the DFT code (19 atoms): 989 s on 16 vCPUs (AMD EPYC).", "CCSD(T) in a triple-zeta basis, and MP2 in a quadruple-zeta one, in the DFT code (11 atoms): 95 s on 8 vCPUs (AMD EPYC).", "PBE0-D3(BJ) single points of the two unrelaxed fragments, in the DFT code (19 atoms): 11 s on 8 vCPUs (Intel Xeon)."]}